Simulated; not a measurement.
{"formula": "InGe2NbO8", "space_group": "I-4m2", "property": "Bader charges", "method": {"name": "r²SCAN, with Bader's analysis of the density", "program": "our DFT code", "known_error": "In our tests on over 100 crystals, our DFT code's and VASP's mean charges of an element differed by 0.01 e in the median, and by about 0.3 e at most, in perchlorates, where our DFT code's match a calculation with all the electrons."}, "notes": ["Sites are numbered by element in the order of the structure's list, and are given only where an element's atoms differ by 0.05 e or more.", "A Bader charge is not an oxidation state: in a salt it's usually smaller, and in an alloy it also counts how the atoms share the space.", "Our own script averages the atoms' charges, and gives any maximum of the density on a bond between two like atoms of a non-metal or metalloid to those atoms.", "The remaining notes are on the crystal's structure and ground state.", "In a wide-gap oxide of Ti, V, Nb, Ta, Mo or W, the gap in r²SCAN is typically 0 to 15% below the measured edge of absorption, by our tests."], "structure": {"cell": {"a": 6.615, "c": 6.268}, "sites": [["In", "2a", 0, 0, 0], ["Ge", "2b", 0, 0, 0.5], ["Ge", "2c", 0, 0.5, 0.25], ["Nb", "2d", 0, 0.5, 0.75], ["O", "8i", 0.1987, 0, 0.3167], ["O", "8i", 0.3187, 0, 0.9527]], "relaxed_in": "r²SCAN", "starting_structure": "a calculated one from the Alexandria database"}, "values": {"mean_charges_e": {"In": 2.1, "Ge": 2.47, "Nb": 2.94, "O": -1.25}, "charges_of_unlike_sites_e": {"Ge1": 2.49, "Ge2": 2.44}, "mean_basin_volumes_Å3": {"In": 10.5, "Ge": 8.0, "Nb": 8.8, "O": 12.7}}, "ground_state": {"method": "r²SCAN", "program": "our DFT code", "energy_above_hull_meV_per_atom": 97, "magnetic_order": "none"}, "run_times": {"this_property": ["Our DFT code, r²SCAN single point with Bader charges (12 atoms, 256 k-points): 16 s on 4 vCPUs (AMD EPYC)."]}}